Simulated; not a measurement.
{"formula": "CsAgC2", "space_group": "P4_2/mmc", "property": "Bader charges", "method": {"name": "r²SCAN, with Bader's analysis of the density", "program": "our DFT code", "known_error": "In our tests on over 100 crystals, our DFT code's and VASP's mean charges of an element differed by 0.01 e in the median, and by about 0.3 e at most, in perchlorates, where our DFT code's match a calculation with all the electrons."}, "notes": ["A Bader charge is not an oxidation state: in a salt it's usually smaller, and in an alloy it also counts how the atoms share the space.", "Our own script averages the atoms' charges, and gives any maximum of the density on a bond between two like atoms of a non-metal or metalloid to those atoms.", "The remaining notes are on the crystal's structure and ground state.", "In an intermetallic compound, boride, carbide or silicide of a transition metal, the gap in r²SCAN can be too wide as well as too narrow."], "values": {"mean_charges_e": {"Cs": 0.84, "Ag": 0.28, "C": -0.56}, "mean_basin_volumes_Å3": {"Cs": 42.2, "Ag": 36.4, "C": 18.9}}, "structure": {"cell": {"a": 5.276, "c": 8.698}, "sites": [["Cs", "2e", 0, 0, 0.25], ["Ag", "2b", 0.5, 0.5, 0], ["C", "4k", 0.1175, 0.5, 0.5]], "relaxed_in": "r²SCAN", "starting_structure": "a calculated one from the Materials Project"}, "ground_state": {"method": "r²SCAN", "program": "our DFT code", "energy_above_hull_meV_per_atom": 360, "magnetic_order": "none"}, "notes_on_the_results": {"notes": ["The basins leave out 4% of the cell, where the density is under 0.001 electrons per bohr³."]}, "run_times": {"this_property": ["Our DFT code, r²SCAN single point with Bader charges (8 atoms, 150 k-points): 8 s on 4 vCPUs (AMD EPYC)."]}}